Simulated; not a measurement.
{"formula": "K2Li2USe4", "space_group": "C2/m", "property": "band gap", "method": {"name": "HSE06, without phonons or spin–orbit coupling", "program": "dft", "known_error": "We have no test on such magnets, and in our tests on four magnetic dioxides of actinides HSE06 missed the measured gap by 0.3 eV on average."}, "notes": ["The least direct gap is taken within one spin.", "Spin–orbit coupling, which is left out, splits a partly filled f shell, and may change this gap markedly.", "Coordinates of k are in the reciprocal axes of the conventional cell.", "The remaining notes are on the crystal's structure and ground state.", "A partly filled 5f shell has several states in r²SCAN, and a calculation can end in one that is up to 0.1 eV per atom above the lowest, with another gap and another ranking of the magnetic orders.", "The ground state's moments on uranium are the spins alone, without the orbital moments that spin–orbit coupling brings. The real moments on uranium, and their order, may be quite different, or they may vanish.", "r²SCAN puts the filled 5f levels of uranium too high and the empty ones too low, so the real gap may be much wider than r²SCAN's.", "r²SCAN+rVV10 can choose the wrong magnetic order, or give one to a crystal that really has none."], "caution": "The crystal's structure or ground state is in some doubt; see the notes after the results.", "structure": {"cell": {"a": 15.255, "b": 4.236, "c": 7.697, "beta": 110.51}, "sites": [["K", "4i", 0.1367, 0, 0.5624], ["Li", "4i", 0.3173, 0, 0.0106], ["U", "2a", 0, 0, 0], ["Se", "4i", 0.1969, 0, 0.1774], ["Se", "4i", 0.4838, 0, 0.2384]], "relaxed_in": "r²SCAN+rVV10", "starting_structure": "a calculated one from the Alexandria database"}, "values": {"band_gap_eV": 2.28, "gap_type": "indirect", "valence_top_at": "zone-boundary point k = (1, 0, −0.5)", "conduction_bottom_at": "zone-boundary point k = (0.5, 0.5, 0)", "least_direct_gap_eV": 2.45, "least_direct_gap_at": "zone-boundary point k = (1, 0, −0.5)", "band_gap_with_spin_orbit_eV": null}, "ground_state": {"method": "r²SCAN+rVV10", "program": "dft", "energy_above_hull_meV_per_atom": 0, "band_gap_eV": 0.51, "band_gap_with_spin_orbit_eV": 0.35, "magnetic_order": "ferromagnetic", "kind_of_order_is_decided_in_this_method": false}, "notes_on_the_results": {"notes": ["Both edges belong to the majority spin.", "HSE06 with spin–orbit coupling isn't set up here for magnets. The change that the coupling makes in r²SCAN+rVV10 would leave a gap of 2.13 eV, but what it does to this partly filled shell there needn't hold in HSE06.", "The remaining notes are on the crystal's structure and ground state.", "The magnetic order is undecided, since the states that were compared may fill their orbitals differently.", "The gap depends on the magnetic order: on the k-points of the final runs in r²SCAN+rVV10, an order with opposed spins at +3.9 meV per U has a gap about 0.4 eV wider than the given order's."]}, "run_times": {"this_property": ["HSE06 single point with band energies, 2 runs (9 atoms, 36 k-points, bands at 7 k-points, spin-polarised): 3.3 to 9.5 min each on 16 vCPUs (AMD EPYC).", "PBEsol+U single point, 2 runs (9 atoms, 12 k-points, spin-polarised): 6 to 15 s each on 4 vCPUs (AMD EPYC).", "PBEsol+U search for the lowest filling of the orbitals (9 atoms, 12 k-points, spin-polarised, light settings): 66 s on 4 vCPUs (AMD EPYC).", "Together these used 3.5 vCPU-hours."]}}